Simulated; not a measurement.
{"formula": "Ag5Au3S4", "space_group": "P1", "property": "refractive index and optical absorption", "method": {"name": "r²SCAN by independent particles, moved to HSE06's gap, without excitons, local fields, phonons or spin–orbit coupling", "program": "dft", "known_error": "In our tests on 54 crystals with direct gaps over 1.2 eV, it missed the refractive index measured below the gap by 3% on average, while Abbe numbers were about a quarter too high, and absorption near the edge was often only half the measured."}, "notes": ["If p, d or f levels of Au form a band edge, spin–orbit coupling mixes them, which can brighten a weak or forbidden transition, though not one that parity forbids, and can shrink the spread between polarisations.", "The onsets share the error of HSE06's gap. In our tests on 80 compounds of Cu or Ag, HSE06 missed the measured gap by 0.35 eV on average, and was usually too narrow.", "Coordinates of k are in the reciprocal axes of the conventional cell.", "The remaining notes are on the crystal's structure and ground state.", "r²SCAN puts Cu's and Ag's filled d levels too high, so such a compound's gap is typically 0.6 to 1.1 eV too narrow, and can close."], "caution": "Some of these results are doubtful; see the notes after them.", "structure": {"cell": {"a": 4.853, "b": 5.395, "c": 10.101, "alpha": 93.04, "beta": 107.06, "gamma": 93.33}, "sites": [["Ag", "1a", 0, 0, 0], ["Ag", "1a", 0.1935, 0.257, 0.6865], ["Ag", "1a", 0.4726, 0.3396, 0.3743], ["Ag", "1a", 0.6096, -0.0032, 0.1691], ["Ag", "1a", 0.731, 0.4851, 0.0319], ["Au", "1a", 0.163, 0.7879, 0.2746], ["Au", "1a", 0.5572, 0.7282, 0.7748], ["Au", "1a", 0.8606, 0.765, 0.5306], ["S", "1a", 0.2845, 0.4856, 0.1308], ["S", "1a", 0.4328, 0.046, 0.9049], ["S", "1a", 0.7073, 0.4352, 0.639], ["S", "1a", 0.989, 0.0786, 0.4055]], "relaxed_in": "r²SCAN", "starting_structure": "a calculated one from the Alexandria database"}, "values": {"refractive_index_at_long_wavelengths": 2.97, "electronic_permittivity": 8.82, "refractive_index_at_589_nm": 3.62, "refractive_index_at_589_nm_by_polarisation": {"at 42° from a": 3.39, "at 18° from c": 3.55, "at 42° from b": 3.9}, "birefringence_at_long_wavelengths": 0.219, "birefringence_at_589_nm": 0.517, "abbe_number": null, "onset_of_direct_absorption_at_1_per_μm_eV": 1.83, "onset_above_band_gap_eV": 0.45, "onset_of_direct_absorption_at_10_per_μm_eV": 2.2, "direct_absorption_at_589_nm_per_μm": 7.3, "efficiency_of_an_ideal_solar_cell_0.5_μm_thick_by_direct_absorption_percent": 19.3}, "ground_state": {"method": "r²SCAN", "program": "dft", "energy_above_hull_meV_per_atom": 28, "magnetic_order": "none"}, "notes_on_the_results": {"notes": ["Every transition is moved up by 0.47 eV, which makes the least direct gap 1.71 eV, as in HSE06. The band gap in HSE06 is 1.38 eV, and without phonons nothing is absorbed between the two.", "The transition across r²SCAN's least direct gap, at the zone-boundary point k = (0.5, 0, −0.5), is weak: its Kane energy 2|p|²/m is 0.84 eV, as a mean over polarisations. The first transition at that point whose mean Kane energy is 1 eV or more lies 1.61 eV higher.", "Some polarisation reaches 1 per μm at 1.72 eV, and at 1.98 eV all of them do, a spread of 0.26 eV. The first polarisation lies at 38° from a and the last at 37° from b, 85° apart.", "Up to 9 eV, the mean ε₂, smoothed by 0.1 eV, has a peak of 10 at 3.8 eV.", "Light of 589 nm lies above the direct gap, so the index there is the real part of a complex one, which we haven't tested and which can change fast with the wavelength. The mean index rises by 0.0211 from 656 to 486 nm, for an Abbe number of 124.4, which doesn't count, since the crystal absorbs at or near those wavelengths.", "Sunlight (AM1.5G) offers 33.7 mA/cm² above the band gap of 1.38 eV, of which a film 500 nm thick on a mirror, with no reflection at its front, absorbs 19.6 by direct transitions. With only the radiative loss of a perfect absorber with that gap, a film's efficiency would be 19.3%. With so indirect a gap a real film also absorbs with a phonon's help, as silicon does, and could be far more efficient.", "Spin–orbit coupling, which is left out, narrows the least direct gap by 0.07 eV, and may move the onsets by as much.", "The remaining notes are on the crystal's structure and ground state.", "The crystal's relaxation moved far from the starting structure."]}, "run_times": {"this_property": ["HSE06 single point with band energies (12 atoms, 72 k-points, bands at 5 k-points): 58 s on 16 vCPUs (AMD EPYC).", "r²SCAN single point with independent-particle optics (12 atoms, 144 k-points, 72-point k-mesh for the optics, 137 bands, k·p interpolation between the k-points): 33 s on 16 vCPUs (AMD EPYC).", "r²SCAN single point with independent-particle optics (12 atoms, 144 k-points, 1 k-point for the optics, 18 empty bands): 26 s on 16 vCPUs (AMD EPYC).", "Together these used 31 vCPU-minutes."]}}